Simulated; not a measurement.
{"formula": "VP3O9", "space_group": "P2_12_12_1", "property": "effective masses", "method": {"name": "r²SCAN+U without spin–orbit coupling or phonons, as the bare bands' conductivity masses, averaged over each edge's carriers at 300 K", "program": "The DFT code and BoltzTraP2 26.3.1"}, "notes": ["A carrier's mass is the harmonic mean over directions.", "The distance to the next band is the least at one k-point, among the states within 0.1 eV of the edge.", "A density-of-states mass is that of one band with both spins which would hold as many carriers.", "The moments are held in their order, which a real crystal may have lost at 300 K. Another order, even of nearly the same energy, can halve or double a heavy mass.", "Values are capped at 50 mₑ. A heavier mass is only rough, and the interpolation's noise can make it far too light.", "These masses can depend strongly on the U, and with the same U two codes differed by a quarter in one of our tests. Real carriers in such a crystal may hop as small polarons, which are left out.", "Coordinates of k are in the reciprocal axes of the conventional cell.", "The remaining notes are on the crystal's structure and ground state.", "In our tests on oxides, the gap in r²SCAN with a U missed measured ones by 0.5 eV on average, and was about as often too wide as too narrow.", "r²SCAN+U can choose the wrong magnetic order, or give one to a crystal that really has none."], "caution": "Some of these results are doubtful; see the notes after them.", "structure": {"cell": {"a": 8.414, "b": 8.397, "c": 9.086}, "sites": [["V", "4a", 0.154, 0.125, 0.1106], ["P", "4a", 0.0226, 0.3178, 0.8285], ["P", "4a", 0.1891, 0.468, 0.301], ["P", "4a", 0.1984, 0.8166, 0.9173], ["O", "4a", 0.0398, 0.7647, 0.8295], ["O", "4a", 0.0752, 0.5953, 0.3433], ["O", "4a", 0.1077, 0.1826, 0.9003], ["O", "4a", 0.1124, 0.8878, 0.586], ["O", "4a", 0.1416, 0.4522, 0.7778], ["O", "4a", 0.1538, 0.8841, 0.0623], ["O", "4a", 0.159, 0.366, 0.1693], ["O", "4a", 0.1973, 0.0841, 0.3208], ["O", "4a", 0.2228, 0.3551, 0.4413]], "relaxed_in": "r²SCAN+U (U = 1 eV on V)", "starting_structure": "a calculated one from the Alexandria database"}, "values": {"electron_mass_mₑ": 38, "electron_masses_by_direction_mₑ": {"along a": 21, "along b": "over 50", "along c": "over 50"}, "electron_density_of_states_mass_mₑ": 12, "effective_density_of_conduction_states_at_300_K_per_cm3": 1e+21, "conduction_bottom_at": "near k = (0.17, 0, 0)", "distance_to_the_next_conduction_band_of_its_spin_eV": 0.0, "distance_to_the_conduction_bottom_of_the_other_spin_eV": 1.28, "hole_mass_mₑ": 45, "hole_masses_by_direction_mₑ": {"along c": 26, "along a": "over 50", "along b": "over 50"}, "hole_density_of_states_mass_mₑ": 13, "effective_density_of_valence_states_at_300_K_per_cm3": 1.2e+21, "valence_top_at": "near k = (0.17, 0, 0)", "distance_to_the_next_valence_band_of_its_spin_eV": 0.0, "distance_to_the_valence_top_of_the_other_spin_eV": 2.02}, "ground_state": {"method": "r²SCAN+U", "program": "dft", "energy_above_hull_meV_per_atom": 22, "magnetic_order": "ferromagnetic", "kind_of_order_is_decided_in_this_method": false}, "notes_on_the_results": {"notes": ["Electrons, whose edge lies at a point near k = (0.17, 0, 0): 21.4 mₑ along a, 62 along b and 63 along c, with a harmonic mean of 38.2. Their density-of-states mass, that of one band with both spins which would hold as many carriers as all their valleys do, is 11.9 mₑ. At the edge's own wavevector, the next band of its spin lies 0.06 eV higher. Among the states within 0.1 eV of the edge, that vertical distance falls to zero. The other spin's edge lies about 1.28 eV higher.", "Holes, whose edge lies at a point near k = (0.17, 0, 0): 25.9 mₑ along c, 53 along a and 110 along b, with a harmonic mean of 45.0. Their density-of-states mass, that of one band with both spins which would hold as many carriers as all their valleys do, is 13.1 mₑ. At the edge's own wavevector, the next band of its spin lies 0.05 eV lower. Among the states within 0.1 eV of the edge, that vertical distance falls to zero. The other spin's edge lies about 2.02 eV lower.", "The gap of these bands, 1.79 eV, is well under HSE06's, 3.48, but HSE06 can overstate the gaps of such compounds, so either may be the nearer.", "The remaining notes are on the crystal's structure and ground state.", "The crystal lies 22 meV per atom above another structure of this formula, a measured one (COD 1530419) in space group Cc.", "The magnetic order is undecided, since the lowest states are too close to rank with confidence.", "The gap depends on the order: in r²SCAN+U and on the same k-points, another state, with opposed spins and no net moment, has a gap that is 0.06 eV wider."], "on_the_method": {"known_error": "We have no test on magnets or on bands as narrow as its electrons' and holes', whose masses depend strongly on the functional and the U, and whose real carriers often hop as small polarons."}}, "run_times": {"this_property": ["r²SCAN+U single point with band energies, 5 runs (52 atoms, 72 k-points, spin-polarised): from 76 s (bands at 1 k-point) to 8.1 min (bands at 320 k-points) on 16 vCPUs, summing to 20 min.", "BoltzTraP2, band interpolation and Boltzmann transport (52 atoms, 12 bands, 77 irreducible k-points): 3 s on 4 vCPUs (AMD EPYC).", "Together these used 5.4 vCPU-hours."]}}